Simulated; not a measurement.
{"formula": "Ti3CoPd2", "space_group": "P4/mmm", "property": "Bader charges", "method": {"name": "r²SCAN, with Bader's analysis of the density", "program": "our DFT code", "known_error": "In our tests on over 100 crystals, our DFT code's and VASP's mean charges of an element differed by 0.01 e in the median, and by about 0.3 e at most, in perchlorates, where our DFT code's match a calculation with all the electrons."}, "notes": ["Sites are numbered by element in the order of the structure's list, and are given only where an element's atoms differ by 0.05 e or more.", "A Bader charge is not an oxidation state: in a salt it's usually smaller, and in an alloy it also counts how the atoms share the space.", "Our own script averages the atoms' charges, and gives any maximum of the density on a bond between two like atoms of a non-metal or metalloid to those atoms.", "Electrons between the atoms, as in an electride, count as an atom's unless the density has a maximum there.", "The remaining notes are on the crystal's structure and ground state.", "r²SCAN puts the magnetic metals Cr, Fe and Co too low in energy beside many of their compounds, so one that has been made can seem unstable, most of all where that element is among its competing phases.", "r²SCAN can give a metal moments that are too large, or that the real one lacks, and can choose the wrong order."], "caution": "The crystal's structure or ground state is in some doubt; see the notes after the results.", "structure": {"cell": {"a": 2.949, "c": 10.263}, "sites": [["Ti", "1a", 0, 0, 0], ["Ti", "2g", 0, 0, 0.3533], ["Co", "1d", 0.5, 0.5, 0.5], ["Pd", "2h", 0.5, 0.5, 0.1857]], "relaxed_in": "r²SCAN", "starting_structure": "a calculated one from the Alexandria database"}, "values": {"mean_charges_e": {"Ti": 1.32, "Co": -1.33, "Pd": -1.31}, "charges_of_unlike_sites_e": {"Ti1": 1.28, "Ti2": 1.34}, "mean_basin_volumes_Å3": {"Ti": 10.4, "Co": 16.6, "Pd": 20.7}}, "ground_state": {"method": "r²SCAN", "program": "our DFT code", "energy_above_hull_meV_per_atom": 29, "magnetic_order": "ferromagnetic", "kind_of_order_is_decided_in_this_method": false}, "notes_on_the_results": {"notes": ["The remaining notes are on the crystal's structure and ground state.", "The magnetic order is undecided, since the lowest states are too close to rank with confidence."]}, "run_times": {"this_property": ["Our DFT code, r²SCAN single point with Bader charges (6 atoms, 1,152 k-points, spin-polarised): 80 s on 4 vCPUs (AMD EPYC)."]}}